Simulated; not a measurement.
{"formula": "IrS2", "space_group": "Pnma", "property": "point defect", "of": {"defect": "S vacancy", "site": ["S", "4c", 0.4914, 0.25, 0.723]}, "method": {"name": "r²SCAN supercell at one k-point, searched from several starting structures in PBEsol, corrected for its size, and set against HSE06's band edges", "program": "VASP 6.6.1, with our DFT code for the band edges and the permittivity, and pydefect 0.10.1 for the correction", "known_error": "Seven anion vacancies' levels were 0.6 eV from measured ones on average; formation energies were 0.5 eV off for Schottky and Frenkel pairs, nearly all in halides, and a like calculation of neutral oxygen vacancies was 0.8 eV off."}, "caution": "Some of these results are doubtful; see the notes after them.", "structure": {"cell": {"a": 19.949, "b": 3.58, "c": 5.655}, "sites": [["Ir", "4c", 0.0773, 0.25, 0.0733], ["Ir", "4c", 0.3038, 0.25, 0.0588], ["S", "4c", 0.1237, 0.25, 0.4531], ["S", "4c", 0.2633, 0.25, 0.6792], ["S", "4c", 0.3591, 0.25, 0.4366], ["S", "4c", 0.4914, 0.25, 0.723]], "relaxed_in": "r²SCAN", "starting_structure": "a measured one from the Crystallography Open Database"}, "values": {"host_band_gap_eV": 1.13, "stable_charges": [0], "further_charges_may_be_stable": true, "transition_levels": [], "formation_energy_with_fermi_level_at_valence_band_top_eV": {"+2": 2.1, "0": 1.76, "-1": 2.92, "-2": 4.14}, "formation_energy_with_fermi_level_in_mid_gap_eV": 1.76, "growth_for_these_energies": {"favours_the_defect": "most", "chemical_potentials_from_elements_at_0_K_eV": {"S": -0.6}, "in_equilibrium_with": ["solid Ir₂S₃ from the Materials Project"]}, "opposite_growth": {"chemical_potentials_from_elements_at_0_K_eV": {"S": -0.07}, "in_equilibrium_with": ["solid Ir₃S₈ from the Materials Project"], "adds_to_formation_energy_eV": 0.53}}, "ground_state": {"method": "r²SCAN", "program": "our DFT code", "energy_above_hull_meV_per_atom": 0, "magnetic_order": "none"}, "notes_on_the_results": {"notes": ["Charges from +2 to −2 were calculated, in a supercell of 96 atoms whose images lie 9.1 Å apart. There, at one mean-value k-point, away from Γ, VASP relaxed 15 defect structures with PBEsol, and then, with r²SCAN, the best at each charge that the defect held. A relaxation stops, often at its first step in the second functional, once it is predicted to gain under 4 meV more in the first or 8 meV in the second, and that gain is counted. One that runs out of steps may have up to 50 meV left. The size correction (after Kumagai and Oba) uses a static permittivity of 14.5 to 18.8 by axis. Of three sites it is on the one that is lowest at a charge of 0, by 0.72 and 1.09 eV in PBEsol. Its other charges were started only there, and on another site its levels may differ. Of the four sites that S has, only three were calculated.", "Aligned by the mean electrostatic potential, HSE06's valence-band top lies 0.39 eV below r²SCAN's, and its conduction-band bottom 0.10 eV above r²SCAN's, whose gap is 0.64 eV with the supercell's settings. These values leave out spin–orbit coupling, which hardly changes the ground state's gap. Unless it is said below, a deep level stays put while those edges move, so its depth changes by that edge's shift.", "The defect is neutral at every Fermi level, with no level in the gap. No negative state was found to be stable in the gap (though the crossing (0/−1) lies only 0.02 eV inside the conduction band). It isn't clear whether one of its orbitals shifts with a band edge from r²SCAN to HSE06, which leaves its donor level (between 0.83 and 1.13 eV below the conduction-band bottom) unsettled.", "At a charge of 0, its 3 nearest Ir (at first 2.40 Å away) move by under 0.05 Å on average.", "These numbers aren't settled, and are only for information. With the Fermi level at the valence-band top, the formation energy came out at 1.86 eV at a charge of +1.", "At a charge of +2, −1 and −2, where it isn't stable, the last carriers may be the band's own, which only so small a cell holds near the defect.", "The remaining notes are on the crystal's structure and ground state.", "Only estimates put some other structures of this formula higher, so one may still be lower. They rest partly on stored DFT results in our DFT code's r²SCAN, and partly on a structure that a learned potential relaxed, and DFT didn't.", "At its size, the gap in r²SCAN is typically 20 to 40% too narrow, by our tests, and can be under half the real one."]}, "run_times": {"this_property": ["Our DFT code, r²SCAN single point (24 atoms, 24 k-points): 14 s on 4 vCPUs (AMD EPYC).", "Our DFT code, HSE06 single point with band energies (24 atoms, 42 k-points, bands at 4 k-points): 3.2 min on 32 vCPUs (AMD EPYC).", "Our DFT code, r²SCAN single point with band energies (24 atoms, 80 k-points, bands at 4 k-points): 9 s on 16 vCPUs (AMD EPYC).", "Our DFT code, r²SCAN DFPT Γ-point phonons, permittivity and Born charges with their ground state (24 atoms, 96 k-points, further k-points of its own for the field's response): 4.4 min on 16 vCPUs (AMD EPYC).", "pydefect, finite-size charge corrections, 14 runs: 2 to 4 s each on 4 vCPUs, summing to 36 s.", "Its runs, timed or not, include those on the perfect crystal, and any on an element, but not those behind its hull of competing phases."]}}